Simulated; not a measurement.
{"formula": "Fr2TeSe8", "space_group": "P-1", "property": "relaxed structure and formation energy", "method": {"name": "r²SCAN+rVV10", "program": "dft", "known_error": "On compounds with a large volume per atom in our tests, it missed measured formation enthalpies by 0.06 eV per atom and volumes by 1.7% on average."}, "notes": ["DFT took every step of the relaxation. No distortion of lower symmetry was looked for, except any that an order of spins or orbitals brings, so the crystal may be unstable against one.", "The values with spin–orbit coupling rest on a further run, with no atom moved. All the others leave it out.", "The hull is built from a list of measured and predicted phases of these elements, in the same method. Most of those were relaxed by a learned potential and then loosely by DFT, which in a few left the potential's cell as it was.", "A label such as Se1 counts that element's sites, in the structure's order.", "Our list of phases has no other structure of this formula, so none was compared.", "Nearly all the compounds of Fr from which the hull is built are copies of like elements' compounds, so a missing competing phase is likelier than usual.", "Francium has no stable isotope, so this crystal is radioactive."], "caution": "Some of these results are doubtful; see the notes after them.", "values": {"formation_energy_eV_per_atom": -0.431, "energy_above_hull_meV_per_atom": 47, "band_gap_eV": 0.22, "gap_is_direct": false, "least_direct_gap_eV": 0.57, "density_g_per_cm3": 5.21, "volume_Å3_per_atom": 34.91, "magnetic_order": "none", "formation_energy_with_spin_orbit_eV_per_atom": -0.432, "band_gap_with_spin_orbit_eV": 0.23, "least_direct_gap_with_spin_orbit_eV": 0.57, "dimensions_of_bonding": 3, "is_polar": false, "nearest_neighbours_Å": {"Se–Se": 2.33, "Te–Se": 2.81, "Fr–Se": 3.59}, "neighbours": {"Fr": "10 Se at 3.59 to 4.09 Å and 1 Te at 4.01 Å [2 more Se at 4.39 to 4.48 Å]", "Te": "4 Se (2 at 2.81 and 2 at 2.86 Å) and 2 Fr at 4.01 Å", "Se1": "2 Se at 2.33 and 2.34 Å (110° apart) and 3 Fr (1 at 3.81, 1 at 3.94 and 1 at 4.09 Å)", "Se2": "2 Se at 2.33 and 2.44 Å (101° apart) and 2 Fr at 3.80 and 4.07 Å", "Se3": "1 Se at 2.35 Å, 1 Te at 2.86 Å (Se–Se–Te 108°) and 3 Fr (1 at 3.59, 1 at 3.67 and 1 at 3.69 Å)", "Se4": "1 Se at 2.34 Å, 1 Te at 2.81 Å (Se–Se–Te 104°) and 2 Fr at 3.71 and 3.95 Å"}, "lowest_mixture_of_other_formulas": [{"formula": "FrSe4", "space_group": "Pbcm", "share_of_atoms": 0.455, "formation_energy_eV_per_atom": -0.508, "structure_is_by_analogy": true}, {"formula": "FrTeSe3", "space_group": "P2_1/c", "share_of_atoms": 0.455, "formation_energy_eV_per_atom": -0.543, "structure_is_by_analogy": true}, {"formula": "Se", "share_of_atoms": 0.091}], "energy_above_that_mixture_meV_per_atom": 47}, "structure": {"cell": {"a": 5.487, "b": 6.821, "c": 10.585, "alpha": 78.24, "beta": 86.41, "gamma": 82.25}, "sites": [["Fr", "2i", 0.3668, 0.7088, 0.7394], ["Te", "1a", 0, 0, 0], ["Se", "2i", 0.1518, 0.8763, 0.3811], ["Se", "2i", 0.1329, 0.353, 0.5543], ["Se", "2i", 0.1602, 0.3691, 0.0304], ["Se", "2i", 0.3509, 0.8259, 0.186]], "relaxed_in": "r²SCAN+rVV10", "before_relaxation": {"source": "a guess, made by putting other elements into another crystal's structure, with its cell estimated from like compounds, by learned potentials and a fit to DFT's volumes", "space_group": "P-1", "cell": {"a": 5.712, "b": 6.796, "c": 11.297, "alpha": 79.47, "beta": 80.69, "gamma": 82.66}, "sites": [["Fr", "2i", 0.4153, 0.6984, 0.7553], ["Te", "1a", 0, 0, 0], ["Se", "2i", 0.0818, 0.89, 0.3665], ["Se", "2i", 0.1476, 0.3803, 0.5529], ["Se", "2i", 0.1495, 0.3715, 0.0287], ["Se", "2i", 0.3074, 0.8447, 0.1764]]}}, "notes_on_the_results": {"notes": ["With a gap as narrow as this crystal's, r²SCAN+rVV10 can put the wrong valley lowest, as it does in Ge.", "The crystal's relaxation moved far from the starting structure.", "The formation energy is relative to bcc Fr (a calculated form, as the solid has never been made), trigonal Te and trigonal Se.", "No moments survive from a start with parallel spins.", "The band gap is indirect, from the zone-boundary point k = (0.5, 0.5, 0) to a point near k = (−0.06, 0.13, 0.19). The least direct gap lies at the zone-boundary point k = (0.5, 0.5, 0). Here k is in the reciprocal axes of the conventional cell.", "In r²SCAN+rVV10, a gap as narrow as this crystal's is often half the real one, or less."]}, "run_times": {"relaxation_and_ground_state": ["The learned potential PET-MAD, first guess at the structure, which DFT may not use (11 atoms): 10 s on 4 vCPUs (AMD EPYC).", "r²SCAN+rVV10 single point, 6 runs (11 atoms): from 28 s to 51 s (both of those: 36 k-points, spin-polarised, light settings) on 16 vCPUs (Intel Xeon), summing to 3.8 min.", "r²SCAN+rVV10 single point, 3 runs (11 atoms, 36 k-points): from 34 s (light settings) to 47 s on 4 vCPUs (Intel Xeon), summing to 1.9 min.", "r²SCAN+rVV10 relaxation, 5 runs (11 atoms): from 29 s (30 k-points, 2 steps) to 6.1 min (24 k-points, 10 steps) on 16 vCPUs (Intel Xeon), summing to 15 min.", "r²SCAN+rVV10 single point with band energies, 3 runs (11 atoms, 72 k-points): from 28 s (bands at 15 k-points) to 75 s (bands at 193 k-points) on 16 vCPUs (Intel Xeon), summing to 2.3 min.", "r²SCAN+rVV10+SOC single point with band energies (11 atoms, 36 k-points, bands at 13 k-points): 1.7 min on 16 vCPUs (Intel Xeon).", "Together these used 6.2 vCPU-hours."]}}